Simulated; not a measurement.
{"formula": "Sm2Si2O7", "space_group": "P-1", "property": "orbital make-up of the electronic states", "method": {"name": "r²SCAN, with Löwdin's projections of the states", "program": "our DFT code", "known_error": "In our tests on 61 crystals, our DFT code and VASP agreed within 0.05 eV on a centre and 1 point on a share nine times in ten, but another choice of orbitals often changes a share by 10 to 60% of itself, and typically moves a centre by 0.1 eV, or by 0.3 for an early metal's d and 0.7 for a metal's p."}, "notes": ["Our DFT code projects the states on free atoms' orbitals, made orthogonal by Löwdin's method, and our own script averages over energy, so counts and shares are approximate.", "A shell's centre is the mean energy of the middle 80% of its filled states, over all its element's atoms, and its marks are the means around their 10% and 90% points. Its count includes its share of the bonds, so a formally empty shell has one too.", "What a shell has below the lowest energy that is counted, as in the 2s bands of N, O and F, is left out, so its count can be short.", "Energies are from the valence-band top, and states are counted down to −12 eV. A shell may have gaps between its marks, so its centre is a mean and needn't be a level. Weight in a distant band can pull a mark far out, and the centre too.", "The shares of the highest filled and the lowest empty state are means over any states that are degenerate with them. Those within 0.3 eV can differ, since a flatter band nearby can outweigh that state.", "The rest of the states lies in shells that aren't named, such as most elements' outer s, or in no orbital, as between the atoms. At the lowest empty state it is so large that the named shells are a poor description. Most metals' empty p shells aren't projected on, so their neighbours' counts and shares take in part of that weight.", "The d shell of Sm is wide enough to take in part of the neighbours' states, so its weight in the filled states can be too high.", "The remaining notes are on the crystal's structure and ground state.", "Sm is calculated as trivalent, with its 4f electrons held in the core, so their moment and levels are left out. Its PAW file is pslibrary's, regenerated with an added f projector that was set by agreement with VASP.", "Sm's empty 4f level may really lie below the conduction band, and narrow the gap.", "The gap in r²SCAN is usually too narrow, unless a real 4f level lies inside it."], "values": {"filled_shells": {"Sm 5d": {"electrons_per_atom": 1.1, "centre_eV": -2.51, "lower_mark_eV": -4.5, "upper_mark_eV": -0.8}, "Si 3p": {"electrons_per_atom": 0.9, "centre_eV": -3.71, "lower_mark_eV": -5.5, "upper_mark_eV": -2.0}, "O 2p": {"electrons_per_atom": 5.0, "centre_eV": -2.06, "lower_mark_eV": -4.7, "upper_mark_eV": -0.4}}, "shares_within_0.3_eV_of_the_valence_band_top_percent": {"O 2p": 96, "Sm 5d": 2, "the rest": 2}, "shares_within_0.3_eV_of_the_conduction_band_bottom_percent": {"Sm 5d": 63, "O 2p": 8, "Si 3p": 2, "the rest": 26}, "shares_of_the_highest_filled_state_percent": {"O 2p": 96, "Sm 5d": 1, "the rest": 2}, "shares_of_the_lowest_empty_state_percent": {"Sm 5d": 12, "O 2p": 2, "Si 3p": 2, "the rest": 85}}, "structure": {"cell": {"a": 5.401, "b": 8.553, "c": 12.894, "alpha": 90.55, "beta": 91.38, "gamma": 92.45}, "sites": [["Sm", "2i", 0.2292, 0.3234, 0.268], ["Sm", "2i", 0.2366, 0.7963, 0.2362], ["Sm", "2i", 0.246, 0.9026, 0.9076], ["Sm", "2i", 0.2594, 0.3958, 0.5865], ["Si", "2i", 0.2098, 0.2554, 0.9808], ["Si", "2i", 0.2167, 0.0052, 0.6787], ["Si", "2i", 0.2895, 0.5027, 0.8201], ["Si", "2i", 0.2923, 0.7464, 0.5268], ["O", "2i", 0.0066, 0.088, 0.263], ["O", "2i", 0.0079, 0.8546, 0.0811], ["O", "2i", 0.0354, 0.6489, 0.5525], ["O", "2i", 0.0384, 0.4705, 0.7469], ["O", "2i", 0.1122, 0.2672, 0.0974], ["O", "2i", 0.1114, 0.1761, 0.6593], ["O", "2i", 0.2422, 0.4305, 0.9338], ["O", "2i", 0.2918, 0.9238, 0.5704], ["O", "2i", 0.365, 0.7407, 0.4066], ["O", "2i", 0.3814, 0.6848, 0.8206], ["O", "2i", 0.4536, 0.0121, 0.7595], ["O", "2i", 0.4565, 0.1562, 0.9687], ["O", "2i", 0.4881, 0.3577, 0.4192], ["O", "2i", 0.4893, 0.5826, 0.2392]], "relaxed_in": "r²SCAN", "starting_structure": "a calculated one from the Materials Project"}, "ground_state": {"method": "r²SCAN", "program": "our DFT code", "energy_above_hull_meV_per_atom": 0, "magnetic_order_without_4f_moments": "none"}, "run_times": {"this_property": ["Our DFT code, r²SCAN single point with density of states (44 atoms, 45 k-points, 385-point k-mesh for the density of states): 3.6 min on 16 vCPUs (AMD EPYC)."]}}